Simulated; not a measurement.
{"formula": "Sr2Au6InGa", "space_group": "C2/m", "property": "relaxed structure and formation energy", "method": {"name": "r²SCAN", "program": "dft", "known_error": "On alloys and other crystals with few anions or none in our tests, it missed measured formation enthalpies by 0.05 eV per atom and volumes by 1.5% on average. Its competing phases and elements may have used any of our builds. Put on one zero, their energies agreed within 0.13 meV per atom in nine of ten, but about one magnetic run in fifty ended in another state."}, "notes": ["A learned potential took the relaxation's first steps, and DFT finished it. No distortion of lower symmetry was looked for, except any that an order of spins or orbitals brings, so the crystal may be unstable against one.", "The values with spin–orbit coupling rest on a further run, with no atom moved. All the others leave it out.", "The hull is built from a list of measured and predicted phases of these elements, in the same method. Most of those were relaxed by a learned potential and then loosely by DFT, which in a few left the potential's cell as it was.", "In our tests the cohesive energies of 22 transition metals missed by 0.4 eV per atom on average, and a compound carries its elements' errors in proportion.", "The states at the Fermi level are averaged over about 0.1 eV.", "A label such as Au1 counts that element's sites, in the structure's order.", "The formation energy is relative to fcc Sr (ferromagnetic in r²SCAN, unlike the real metal; the moments lower that metal by about 8 meV per Sr atom), fcc Au, tetragonal In and α-Ga.", "Our list of phases has no other structure of this formula, so none was compared."], "values": {"formation_energy_eV_per_atom": -0.52, "energy_above_hull_meV_per_atom": 90, "cohesive_energy_eV_per_atom": 3.46, "band_gap_eV": 0.0, "states_at_fermi_level_per_eV_per_atom": 0.39, "unenhanced_sommerfeld_coefficient_mJ_per_K2_per_mol_of_atoms": 0.91, "density_g_per_cm3": 10.61, "volume_Å3_per_atom": 24.12, "magnetic_order": "none", "formation_energy_with_spin_orbit_eV_per_atom": -0.523, "band_gap_with_spin_orbit_eV": 0.0, "states_at_fermi_level_with_spin_orbit_per_eV_per_atom": 0.38, "dimensions_of_bonding": 3, "is_polar": false, "nearest_neighbours_Å": {"Au–Ga": 2.58, "Au–In": 2.74, "Sr–Au": 3.26}, "neighbours": {"Sr": "11 Au at 3.26 to 3.81 Å, 2 In at 3.69 Å and 2 Ga at 3.72 Å", "Au1": "1 Ga at 2.65 Å, 1 In at 2.77 Å, 6 Au (2 at 2.88, 2 at 2.94 and 2 at 3.39 Å) and 3 Sr (2 at 3.29 and 1 at 3.57 Å)", "Au2": "1 Ga at 2.58 Å, 1 In at 2.74 Å, 4 Au at 2.81 to 2.94 Å and 4 Sr (1 at 3.26, 1 at 3.42 and 2 at 3.81 Å)", "In": "6 Au (4 at 2.74 and 2 at 2.77 Å) and 4 Sr at 3.69 Å", "Ga": "6 Au (4 at 2.58 and 2 at 2.65 Å)"}, "lowest_mixture_of_other_formulas": [{"formula": "Sr2Au6Ga3", "space_group": "R-3c", "share_of_atoms": 0.367, "formation_energy_eV_per_atom": -0.605, "structure_is_from": "the Materials Project"}, {"formula": "SrAu5In", "space_group": "I-4m2", "share_of_atoms": 0.249, "formation_energy_eV_per_atom": -0.485, "structure_is_from": "the Materials Project"}, {"formula": "Sr10Au27In17", "space_group": "Pm", "share_of_atoms": 0.204, "formation_energy_eV_per_atom": -0.611, "structure_is_from": "the Materials Project"}, {"formula": "SrAu2", "space_group": "Imma", "share_of_atoms": 0.179, "formation_energy_eV_per_atom": -0.793, "structure_is_from": "the Materials Project"}], "energy_above_that_mixture_meV_per_atom": 90}, "structure": {"cell": {"a": 12.876, "b": 5.647, "c": 9.011, "beta": 132.58}, "sites": [["Sr", "4i", 0.2518, 0, 0.7936], ["Au", "4i", 0.2528, 0, 0.3982], ["Au", "8j", -0.0001, 0.2508, 0.7395], ["In", "2a", 0, 0, 0], ["Ga", "2d", 0, 0.5, 0.5]], "relaxed_in": "r²SCAN", "before_relaxation": {"source": "a calculated one from the Alexandria database", "space_group": "C2/m", "cell": {"a": 12.965, "b": 5.743, "c": 9.122, "beta": 132.71}, "sites": [["Sr", "4i", 0.2525, 0, 0.7896], ["Au", "4i", 0.2528, 0, 0.3997], ["Au", "8j", 0.002, 0.2507, 0.7418], ["In", "2a", 0, 0, 0], ["Ga", "2d", 0, 0.5, 0.5]]}}, "notes_on_the_results": {"notes": ["No lower state came from starting with parallel spins."]}, "run_times": {"relaxation_and_ground_state": ["The learned potential PET-MAD, first guess at the structure, which DFT may not use (10 atoms): 18 s on 4 vCPUs (AMD EPYC).", "r²SCAN single point, 2 runs (10 atoms): 23 s (45 k-points, spin-polarised) and 27 s (160 k-points, light settings) on 4 vCPUs (Intel Xeon).", "r²SCAN single point, 3 runs (10 atoms): from 13 s (160 k-points, spin-polarised, light settings) to 26 s (384 k-points) on 16 vCPUs, summing to 52 s.", "r²SCAN relaxation (10 atoms, 180 k-points, 5 steps): 27 s on 16 vCPUs (Intel Xeon).", "r²SCAN single point with band energies (10 atoms, 180 k-points, bands at 276 k-points): 20 s on 16 vCPUs (Intel Xeon).", "r²SCAN single point with density of states (10 atoms, 75 k-points, 600-point k-mesh for the density of states): 16 s on 16 vCPUs (Intel Xeon).", "r²SCAN+SOC single point with density of states (10 atoms, 75 k-points, 600-point k-mesh for the density of states): 88 s on 16 vCPUs (Intel Xeon).", "Together these used 59 vCPU-minutes."]}}